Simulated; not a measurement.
{"formula": "ZrTi2NiPd3As4", "space_group": "Pm", "property": "band gap", "method": {"name": "HSE06, without phonons or spin–orbit coupling", "program": "dft", "known_error": "In our tests HSE06 closed several narrow gaps, of up to 0.3 eV, and an optical one of 0.75 eV. A zero can also be false where the real crystal has a lower symmetry."}, "structure": {"cell": {"a": 6.366, "b": 3.804, "c": 7.568, "beta": 91.69}, "sites": [["Zr", "1a", 0, 0, 0], ["Ti", "1b", 0.0789, 0.5, 0.3761], ["Ti", "1b", 0.5701, 0.5, 0.4935], ["Ni", "1a", 0.391, 0, 0.2487], ["Pd", "1a", 0.8992, 0, 0.6264], ["Pd", "1b", 0.1844, 0.5, 0.7527], ["Pd", "1b", 0.6794, 0.5, 0.1177], ["As", "1a", 0.3045, 0, 0.5503], ["As", "1a", 0.7824, 0, 0.3153], ["As", "1b", 0.2885, 0.5, 0.0833], ["As", "1b", 0.7465, 0.5, 0.7976]], "relaxed_in": "r²SCAN", "starting_structure": "a calculated one from the Open Quantum Materials Database"}, "values": {"band_gap_eV": 0.0}, "ground_state": {"method": "r²SCAN", "program": "dft", "energy_above_hull_meV_per_atom": 13, "band_gap_eV": 0.0, "magnetic_order": "none"}, "notes_on_the_results": {"notes": ["The valence and conduction bands overlap, by at least 0.44 eV."]}, "run_times": {"this_property": ["HSE06 single point with band energies (11 atoms, 105 k-points, bands at 11 k-points): 8.2 min on 16 vCPUs (AMD EPYC)."]}}